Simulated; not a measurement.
{"formula": "BaZnP2O7", "space_group": "P-1", "property": "point defect", "of": {"defect": "Li on Zn's site"}, "method": {"name": "HSE06 supercell at one k-point, with the atoms held where r²SCAN left them after a search in PBEsol, and corrected for its size", "program": "VASP 6.6.1, with our DFT code for the band gap and the permittivities, and pydefect 0.10.1 for the correction", "known_error": "Only two deep acceptors' levels were checked, which were 0.06 and 0.13 eV deeper than measured; it binds localised holes less deeply than our study in r²SCAN, by up to 2 eV in the widest gaps."}, "notes": ["Charges from +1 to −1 were calculated, in a supercell of 88 atoms whose images lie 10.3 Å apart. There, at one mean-value k-point, away from Γ, VASP relaxed eight defect structures with PBEsol, and then, with r²SCAN, the best at each charge that the defect held. A relaxation stops, often at its first step in the second functional, once it is predicted to gain under 4 meV more in the first or 8 meV in the second, and that gain is counted. One that runs out of steps may have up to 50 meV left. The size correction (after Kumagai and Oba) uses a static permittivity of 7.0 to 10.5 by axis.", "Only the nearest neighbours are listed, so longer bonds may be left out.", "The remaining notes are on the crystal's structure and ground state.", "The gap in r²SCAN is typically 20 to 30% too narrow, by our tests."], "caution": "Some of these results are doubtful; see the notes after them.", "values": {"host_band_gap_eV": 6.51, "stable_charges": [0, -1], "further_charges_may_be_stable": true, "transition_levels": [{"charges": "0/-1", "above_valence_band_eV": 0.77, "below_conduction_band_eV": 5.74}]}, "structure": {"cell": {"a": 5.311, "b": 7.357, "c": 7.595, "alpha": 102.57, "beta": 92.5, "gamma": 94.11}, "sites": [["Ba", "2i", 0.2018, 0.2765, 0.4317], ["Zn", "2i", 0.2007, 0.1119, 0.8946], ["P", "2i", 0.2972, 0.7689, 0.2855], ["P", "2i", 0.2949, 0.6887, 0.8998], ["O", "2i", 0.0677, 0.8857, 0.2974], ["O", "2i", 0.1112, 0.8447, 0.9061], ["O", "2i", 0.2153, 0.5218, 0.7534], ["O", "2i", 0.2702, 0.6275, 0.0901], ["O", "2i", 0.2951, 0.6521, 0.426], ["O", "2i", 0.4315, 0.2311, 0.1031], ["O", "2i", 0.4559, 0.1087, 0.7033]], "relaxed_in": "r²SCAN", "starting_structure": "a measured one from the Crystallography Open Database"}, "ground_state": {"method": "r²SCAN", "program": "our DFT code", "energy_above_hull_meV_per_atom": 0, "magnetic_order": "none"}, "notes_on_the_results": {"notes": ["VASP then ran HSE06 on two of the defect's structures and on the perfect cell, with the atoms held. Those are the states that were stable in r²SCAN or might become so, and the hybrid hasn't tested any other charge. The valence-band top is the perfect cell's highest level, moved by r²SCAN's step from its k-point to the true top, and the gap of 6.5 eV is HSE06's by our DFT code.", "As the Fermi level rises through the gap, the defect's charge goes from 0 to −1. (0/−1) lies 0.77 eV above the valence-band top and 5.74 eV below the conduction-band bottom. No positive state was found to be stable in the gap (but no starting structure put a second hole into the first one's distortion).", "Counting from the valence-band top, the study from r²SCAN's energies, in the same gap, has (0/−1) at 1.71 eV. That study's energy at a charge of 0 isn't plain r²SCAN's, whose self-interaction tends to spread a carrier. The trapped hole's energy is taken from its orbital, as calculated in the same structure without that carrier.", "At a charge of −1, it has 5 O at 2.02 to 2.38 Å, where Zn had 5 O at 1.96 to 2.28 Å. At a charge of 0, with one unpaired electron and 88% of the atoms' spin on two O, it has 5 O at 1.93 to 2.38 Å, where Zn had 5 O at 1.96 to 2.28 Å.", "With self-interaction taken out, the study in r²SCAN traps a hole 1.71 eV from the valence-band top, at a charge of 0. Methods can differ by half an eV or more on such a carrier, even on one structure.", "HSE06 often makes so wide a gap too narrow, by a few tenths of an eV or, in the widest, by over 2 eV, so levels may lie further from one edge or both than is given, and one just inside the true gap may be missed."]}, "run_times": {"this_property": ["Our DFT code, r²SCAN single point (22 atoms, 36 k-points): 15 s on 4 vCPUs (AMD EPYC).", "Our DFT code, HSE06 single point with band energies (22 atoms, 24 k-points, bands at 1 k-point): 89 s on 16 vCPUs (AMD EPYC).", "Our DFT code, r²SCAN single point with band energies (22 atoms, 72 k-points, bands at 4 k-points): 10 s on 16 vCPUs (AMD EPYC).", "Our DFT code, r²SCAN DFPT Γ-point phonons, permittivity and Born charges with their ground state (22 atoms, 36 k-points, further k-points of its own for the field's response): 50 s on 16 vCPUs (AMD EPYC).", "pydefect, finite-size charge corrections, 17 runs: 2 to 4 s each on 4 vCPUs, summing to 41 s.", "Its runs, timed or not, include those on the perfect crystal, and the semilocal search for the defect's structures."]}}